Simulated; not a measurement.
{"conductor": "W (bcc)", "boundary": "Σ5 (210)[001] symmetric tilt boundary", "disorientation_deg": 36.9, "guest": "O", "series": ["The resistance that guests add to the Σ5 (210)[001] symmetric tilt boundary of W (bcc)", "The resistance that O adds to conductors' grain boundaries"], "method": "Landauer transmission at zero bias between two semi-infinite perfect crystals, from plane-wave PAW DFT in our DFT code, in r²SCAN, PBEsol, LAK (the meta-GGA of Lebeda, Aschebrock and Kümmel) and PBEsol+SOC (with spin–orbit coupling), all on one structure. The junction's potential comes from a slab of 278 atoms, with about 15 Å or more of each crystal, k-points that span 38 Å or more, a Gaussian smearing of 0.1 eV and no search for lower electronic states. Each crystal's potential comes from a bulk run of its own. The plane waves fade out smoothly around 540 eV in r²SCAN, 510 eV in PBEsol, 570 eV in LAK and 510 eV in PBEsol+SOC. The conductance per area, G, is averaged over the electrons' energies at 300 K, with the atoms at rest, and is summed over 458 inequivalent k-points in r²SCAN, which the program refined. With G₁ and G₂ the perfect crystals' ballistic conductances, the specific resistance is 1/G − (1/G₁ + 1/G₂)/2, a formula that takes the arriving electrons' directions to be randomised. 1 fΩ m² is 10⁻¹⁵ Ω m². Those sizes and methods are of the cell with 1.11 guests per nm². The clean boundary has the same cutoffs, in its own repeat.", "structure_found_by": "The clean boundary is flat, ordered and at 0 K. 7,752 trials on interatomic potentials, ranked by the learned potential PET-MAD, proposed its forms. r²SCAN relaxed the best in a periodic bicrystal, whose boundaries are about 13 Å apart, and this is the lowest that ended soundly, or the simplest that ties with it. It was then set between two perfect crystals at r²SCAN's lattice, which were held at the offset of that bicrystal's grains, and r²SCAN relaxed the 20 Å between them again, in a slab with about 7 Å or more of each. At 1.11 guests per nm², a learned potential proposed the guest's sites, r²SCAN relaxed 8 of them, and the lowest sound one was taken. Every cell was relaxed as a bicrystal with guests at one of its two boundaries, whose grains could part and slide, and then between perfect crystals as the clean one was. The guests are an ordered array, and not a random one. The dilute guest had no moment over 0.1 μB, so no cell has spin.", "tests": "On 15 ordered grain boundaries in 11 conductors, 25 Å of each crystal in the slab changed the resistance by at most 0.5%. Relaxing a region about 10 Å thicker around each of those boundaries changed its resistance by at most 2%. As a second code, SIESTA with TBtrans repeated 200 of our smaller ordered boundaries in PBEsol, on the same structures and by the same formula. Of those, 95 had a guest, and 183 were drawn at random. It gave no result on 2 more. Our DFT code's whole resistance differed from SIESTA's by a median 1.3%, and by at most 20%. In seven null tests, in which the guest was the host's own atom in a shaken supercell, the resistance came within 1.5% of the clean boundary's, and our margin for a real change is twice that. Without the refined run, what the guests add in the main method moved by a median 0.2% of the clean boundary's resistance, and by at most 3%, in 51 cells of 19 cases. A null test at copper's coherent twin was then 3.6% off, so without that run the margin is 7% at a boundary that reflects under a tenth.", "lab_check": "We found no usable measurement of what a known amount of an impurity adds to a boundary's resistance. On elemental metals' clean boundaries this method missed its lab check, as in earlier studies, since real polycrystals resisted up to several times as much.", "the_dilute_site": {"about": "In r²SCAN, PBEsol and RPBE, on r²SCAN's structures, scaled to each method's lattice, at a fixed length and at 0 K. A negative energy favours the boundary over the guest's lowest site in the bulk. In 20 tests, twice the area moved such an energy by about 0.04 eV on average (3 to 6% of the mean size), and by 0.2 eV at most. The lab check above isn't of these energies.", "sort": "an added atom", "distance_from_the_boundary's_plane_A": 0.94, "segregation_energy_eV": {"r²SCAN": -3.41, "PBEsol": -3.22, "RPBE": -3.11}}, "by_coverage": [{"guests_per_nm2": 1.11, "guests'_spacing_along_their_rows_and_between_those_A": [7.1, 12.7], "doubts": ["Some of these results are doubtful; see the notes after them."], "results": {"r²SCAN": {"specific_resistance_fOhm_m2": 1.42, "conductance_per_fOhm_m2": 0.3857, "perfect_crystal's_ballistic_conductance_per_fOhm_m2": 0.852, "percent_of_channels_reflected": 54.7, "program's_estimate_of_the_k_sum's_error_in_the_conductance_percent": 0.7}, "PBEsol": {"specific_resistance_fOhm_m2": 1.32, "conductance_per_fOhm_m2": 0.4184, "perfect_crystal's_ballistic_conductance_per_fOhm_m2": 0.934, "percent_of_channels_reflected": 55.2, "program's_estimate_of_the_k_sum's_error_in_the_conductance_percent": 0.7}, "LAK": {"specific_resistance_fOhm_m2": 1.66, "conductance_per_fOhm_m2": 0.3332, "perfect_crystal's_ballistic_conductance_per_fOhm_m2": 0.747, "percent_of_channels_reflected": 55.4, "program's_estimate_of_the_k_sum's_error_in_the_conductance_percent": 0.8}, "PBEsol+SOC": {"specific_resistance_fOhm_m2": 1.59, "conductance_per_fOhm_m2": 0.3508, "perfect_crystal's_ballistic_conductance_per_fOhm_m2": 0.791, "percent_of_channels_reflected": 55.7, "program's_estimate_of_the_k_sum's_error_in_the_conductance_percent": 0.8}}, "clean_boundary's_specific_resistance_fOhm_m2": {"r²SCAN": 1.42, "PBEsol": 1.33, "LAK": 1.59, "PBEsol+SOC": 1.59}, "added_resistance_fOhm_m2": {"r²SCAN": 0.0, "PBEsol": -0.01, "LAK": 0.07, "PBEsol+SOC": -0.01}, "added_as_percent_of_the_clean": {"r²SCAN": 0, "PBEsol": -1, "LAK": 4, "PBEsol+SOC": 0}, "agreement": "The change is within our margin of 3% in some of the methods.", "in_r²SCAN": {"guest's_neighbours_within_1.25_times_its_shortest_bonds_A": {"W": [2.04, 2.09, 2.09, 2.17, 2.17]}, "widening_over_the_clean_boundary_A": 0.05, "grains'_slide_from_the_start_A": 0.03, "largest_change_in_a_distance_under_3.5_A_from_the_start_A": 0.03, "guest's_Bader_charge_e": -1.3}, "notes_on_the_results": {"doubts": ["In r²SCAN and PBEsol and LAK and PBEsol+SOC this cell or the clean one lacks the second, refined self-consistent run, so their difference is less sure.", "In the transmission's longer slab r²SCAN leaves a force of 0.14 eV/Å on a relaxed atom."]}}], "the_boundary": {"about": "In r²SCAN, for the clean boundary in the periodic bicrystal. A bond joins atoms within 3.83 Å. An atom is disturbed if its neighbours lie, as a root mean square, over a tenth of the shortest bond from their places in either grain.", "lattice_constants_A": [3.169, 3.169, 3.169], "energy_J_m2": 2.856, "excess_volume_A3_per_A2": 0.3, "repeat's_area_A2": 89.8, "the_boundary's_plane_is": "no mirror or glide plane", "disturbed_atoms_per_nm2": 36.7, "net_bonds_missing_per_nm2": 4.5, "shortest_distances_A": {"bicrystal": {"W–W": 2.52}, "bulk": {"W–W": 2.74}}}, "structure_at_1.11_guests_per_nm2": {"guest's_place_among_the_atoms_between_counted_from_0": 52, "repeat_in_the_plane_A": [[12.676, 0.0, 0.0], [0.0, 7.0861, 0.0]], "lower_crystal": {"fills_the_heights_below_A": 3.428, "vectors_A": [[3.169, 0.0, 0.0], [0.0, 7.0861, 0.0], [-1.5845, 2.1258, 0.7086]], "atoms_A": [["W", 2.4, 7.088, 6.616]]}, "atoms_between_A": [["W", 8.74, 5.673, 3.776], ["W", 11.909, 5.671, 3.779], ["W", 2.397, 5.671, 3.779], ["W", 5.566, 5.673, 3.776], ["W", 7.153, 0.712, 4.489], ["W", 10.327, 0.711, 4.494], ["W", 0.815, 0.709, 4.495], ["W", 3.98, 0.711, 4.494], ["W", 5.566, 2.833, 5.195], ["W", 8.741, 2.833, 5.195], ["W", 11.91, 2.832, 5.203], ["W", 2.397, 2.832, 5.203], ["W", 3.981, 4.963, 5.905], ["W", 7.153, 4.965, 5.902], ["W", 10.326, 4.963, 5.905], ["W", 0.816, 4.962, 5.914], ["W", 5.564, 0.008, 6.61], ["W", 8.743, 0.008, 6.61], ["W", 2.396, 0.001, 6.626], ["W", 11.911, 0.001, 6.626], ["W", 7.154, 2.12, 7.329], ["W", 3.985, 2.121, 7.339], ["W", 10.323, 2.121, 7.339], ["W", 0.816, 2.115, 7.34], ["W", 5.569, 4.248, 7.996], ["W", 8.738, 4.248, 7.996], ["W", 2.402, 4.248, 8.026], ["W", 11.905, 4.248, 8.026], ["W", 7.154, 6.396, 8.719], ["W", 3.975, 6.387, 8.741], ["W", 10.332, 6.387, 8.741], ["W", 0.816, 6.373, 8.771], ["W", 5.57, 1.413, 9.464], ["W", 8.737, 1.414, 9.464], ["W", 2.397, 1.38, 9.491], ["W", 11.91, 1.38, 9.491], ["W", 7.154, 3.562, 10.111], ["W", 0.816, 3.517, 10.104], ["W", 3.998, 3.551, 10.126], ["W", 10.31, 3.551, 10.126], ["W", 5.568, 5.705, 10.743], ["W", 8.74, 5.705, 10.743], ["W", 2.412, 5.619, 10.893], ["W", 11.896, 5.619, 10.893], ["W", 7.154, 0.729, 11.699], ["W", 0.816, 0.826, 11.715], ["W", 3.983, 0.683, 11.72], ["W", 10.324, 0.683, 11.72], ["W", 2.445, 2.885, 12.178], ["W", 11.863, 2.885, 12.178], ["W", 5.59, 2.918, 12.193], ["W", 8.718, 2.918, 12.193], ["O", 0.816, 5.958, 12.317], ["W", 7.154, 5.342, 12.919], ["W", 9.677, 5.454, 13.208], ["W", 4.632, 5.455, 13.208], ["W", 2.18, 5.143, 13.679], ["W", 12.129, 5.142, 13.679], ["W", 7.154, 2.973, 14.295], ["W", 3.987, 2.905, 14.323], ["W", 10.322, 2.904, 14.323], ["W", 0.816, 2.828, 14.325], ["W", 5.61, 0.646, 14.716], ["W", 8.699, 0.646, 14.716], ["W", 2.449, 0.731, 14.849], ["W", 11.86, 0.73, 14.849], ["W", 7.155, 5.642, 15.568], ["W", 3.968, 5.688, 15.739], ["W", 10.341, 5.688, 15.738], ["W", 0.817, 5.732, 15.821], ["W", 5.563, 3.54, 16.377], ["W", 8.746, 3.54, 16.377], ["W", 2.387, 3.55, 16.407], ["W", 11.922, 3.55, 16.407], ["W", 7.155, 1.39, 16.993], ["W", 3.991, 1.405, 17.041], ["W", 10.318, 1.405, 17.041], ["W", 0.817, 1.425, 17.066], ["W", 5.583, 6.388, 17.759], ["W", 8.727, 6.388, 17.759], ["W", 2.411, 6.397, 17.808], ["W", 11.899, 6.397, 17.808], ["W", 7.155, 4.247, 18.481], ["W", 3.99, 4.249, 18.508], ["W", 10.32, 4.248, 18.508], ["W", 0.817, 4.25, 18.531], ["W", 5.576, 2.123, 19.17], ["W", 8.734, 2.123, 19.17], ["W", 2.406, 2.124, 19.191], ["W", 11.904, 2.124, 19.191], ["W", 7.155, 0.004, 19.881], ["W", 3.998, 0.007, 19.903], ["W", 10.312, 0.007, 19.903], ["W", 0.817, 0.01, 19.919], ["W", 5.575, 4.964, 20.609], ["W", 2.406, 4.965, 20.619], ["W", 11.904, 4.965, 20.619], ["W", 8.735, 4.964, 20.609], ["W", 7.155, 2.835, 21.313], ["W", 3.993, 2.834, 21.321], ["W", 0.817, 2.835, 21.329], ["W", 10.318, 2.834, 21.321], ["W", 8.735, 0.714, 22.024], ["W", 5.575, 0.714, 22.023], ["W", 2.406, 0.715, 22.03], ["W", 11.905, 0.715, 22.03], ["W", 10.32, 5.674, 22.742], ["W", 7.155, 5.674, 22.738], ["W", 3.991, 5.674, 22.742], ["W", 0.817, 5.674, 22.747]], "upper_crystal": {"fills_the_heights_above_A": 23.092, "vectors_A": [[-3.169, 0.0, 0.0], [0.0, -7.0861, 0.0], [1.5845, -2.1258, 0.7086]], "atoms_A": [["W", 3.986, 7.09, 19.903]]}}, "run_times": ["r²SCAN relaxation between two leads, in our DFT code (189 atoms): 26 s on one H200.", "r²SCAN relaxation of a bicrystal and its third vector, in our DFT code, 2 runs (146 to 147 atoms): 101 to 707 s each on 32 vCPUs (AMD EPYC, Intel Xeon).", "r²SCAN relaxation between two leads, in our DFT code (190 atoms): 597 s on 32 vCPUs (AMD EPYC).", "transmission in our DFT code, with no result as it passed its time limit: 36,004 s on 32 vCPUs (Intel Xeon).", "r²SCAN transmission in our DFT code (278 atoms): 706 s on one H100.", "PBEsol transmission in our DFT code, 2 runs (277 to 278 atoms): 18,808 to 22,364 s each on 32 vCPUs (AMD EPYC).", "LAK transmission in our DFT code, in which at least one calculation stopped for want of memory (278 atoms): 535 s on 32 vCPUs (AMD EPYC).", "LAK transmission in our DFT code, 2 runs (277 to 278 atoms): 820 to 870 s each on one H100.", "transmission in our DFT code, with no result as it ran out of memory: 158 s on one H100.", "PBEsol+SOC transmission in our DFT code, in which at least one calculation stopped for want of memory, 2 runs: 6 to 12 s each on 32 vCPUs (AMD EPYC, Intel Xeon).", "PBEsol+SOC transmission in our DFT code, 2 runs (277 to 278 atoms): 8,551 to 9,977 s each on one H100.", "r²SCAN transmission in our DFT code (277 atoms): 22,004 s on 32 vCPUs (AMD EPYC).", "transmission in our DFT code, with no result as it passed its time limit: 7,204 s on one H100."]}